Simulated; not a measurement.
{"material": "BeCu on AlN(10-10)", "family": "contacts to nitride semiconductors", "design": {"semiconductor": "AlN", "face": "(10-10)", "contact": "BeCu"}, "name": "BeCu on AlN(10-10)", "semiconductor": "AlN", "semiconductor_face": "(10-10)", "contact": "BeCu", "contact_structure": "relaxed from COD 9008807", "contact_space_group": "Pm-3m", "spin": "none, so any magnetic order is left out", "terminating_element": null, "segregated_element": null, "method": "Periodic cells of alternating semiconductor and contact, each with two interfaces and its own orientation of the contact, which takes the strain. The learned potential PET-MAD chose each cell's endings and arrangement. Our DFT code then relaxed all but the semiconductor's middle in r²SCAN (PAW, 480 eV). A barrier joins r²SCAN's Fermi level to the bulk's HSE06 band edges through the electrostatic potential in that middle, with spin–orbit coupling in the valence edge. It and the interface energy are means of the cell's two interfaces. The interface energy is against the bulk semiconductor and the strained contact, whose strain energy is the learned potential's, at the chemical potentials given, which are in the middle of any range that is left free, and against the pure element for any added atoms. That with no reservoir has each cell at the potentials that favour it least, of those that the two crystals allow. A relaxation has settled once its forces are under 0.12 eV/Å and the next step promises under 0.03 eV, or once they are under 0.35 eV/Å and two steps have gained under 0.03 eV.", "check_against_measurements": {"summary": "This method failed its comparison with measurements on such contacts. Against published electron barriers of 13 contacts on GaN and AlN, it was 1.16 eV off (root mean square), though studies of n-type and p-type layers differ by more than that among themselves. Within one study, the difference between two contacts was 1.00 eV off, which is worse than the 0.42 eV of predicting none. AlGaN₂, BN, most compounds and interface energies are unchecked. That comparison came before the search was made to favour stoichiometric faces, and a rerun of most of its cases was still worse than predicting none. The calculated gaps of GaN and AlN are 3.15 and 5.61 eV, against a measured 3.43 (Liu et al., MRS Proceedings) and 6.02 (Physical Review B 82, 075208, 2010). So these values are this method's, and aren't known to be a real contact's.", "properties": {}}, "notes": ["every interface is clean and at 0 K; the search lets the outer 3 to 4 Å of each crystal mix, which for a reactive metal can take up most or all of the contact, as that may be only 11 Å thick", "the search is short and can miss the lowest arrangement, and the barriers have no image lowering or band bending", "the k-mesh is shifted to leave out the zone's centre, so states at a band's very edge aren't sampled; a negative barrier means that the Fermi level lies in the band, and its size is rough", "VASP supplied the band edges' small steps from the k-mesh to the true extrema, and the spin–orbit shift", "in choosing the cells, any more or less N than a stoichiometric face has was priced at whichever end of the semiconductor's range of chemical potentials favours it least"], "electron_barrier_eV": 2.69, "hole_barrier_eV": 2.92, "hse06_band_gap_eV": 5.61, "interface_energy_J_per_m2": 2.12, "interface_energy_with_no_reservoir_J_per_m2": 2.16, "values_are": "means over the cells", "cells_without_a_result": 0, "barrier_standard_error_eV": 0.16, "barrier_standard_error_is": "from the 0.27 eV by which such a contact's cells usually scatter", "chemical_potentials_against_the_elements_eV": {"Al": -1.63, "N": -1.63, "Be": -0.11, "Cu": -0.11}, "cells": [{"contact_face": "(100)", "contact_strains_percent": [-1.4, -6.1], "area_angstrom2": 46.3, "formula": "Al54Be29Cu28N54", "electron_barrier_eV": 2.65, "hole_barrier_eV": 2.96, "interface_energy_J_per_m2": 1.96, "k_mesh": [6, 4, 1], "largest_force_eV_per_angstrom": 0.066, "relaxation_settled": true, "thickest_mixed_layer_angstrom": 0.0, "contact_atoms": 57, "contact_atoms_over_3.6_angstrom_from_the_semiconductors": 35, "structure_from_the_learned_potential": {"lattice_angstrom": [[3.106, 4.974, 0.0], [-6.212, 4.974, 0.0], [-0.22, 0.36, 36.686]], "species": ["Be", "Be", "Be", "Be", "Be", "Be", "Be", "Cu", "Cu", "Cu", "Cu", "Cu", "Cu", "Cu", "Be", "Be", "Be", "Be", "Al", "Al", "Al", "N", "N", "N", "N", "N", "N", "Al", "Al", "Al", "Al", "Al", "N", "Al", "N", "N", "N", "N", "N", "Al", "Al", "Al", "Al", "N", "Al", "N", "Al", "N", "Al", "N", "Al", "N", "Al", "N", "Al", "N", "Al", "N", "Al", "N", "Al", "N", "Al", "N", "Al", "N", "Al", "N", "Al", "N", "Al", "N", "Al", "N", "Al", "N", "Al", "N", "Al", "N", "Al", "N", "Al", "N", "Al", "N", "Al", "N", "Al", "N", "Al", "N", "Al", "N", "Al", "N", "Al", "N", "Al", "N", "Al", "N", "Al", "Al", "Al", "N", "N", "N", "N", "N", "Al", "Al", "N", "Al", "Al", "Al", "Al", "N", "N", "N", "N", "N", "N", "Al", "Al", "Al", "Be", "Be", "Be", "Be", "Cu", "Cu", "Cu", "Cu", "Cu", "Cu", "Cu", "Be", "Be", "Be", "Be", "Be", "Be", "Be", "Cu", "Cu", "Cu", "Cu", "Cu", "Cu", "Cu", "Be", "Be", "Be", "Be", "Be", "Be", "Be", "Cu", "Cu", "Cu", "Cu", "Cu", "Cu", "Cu"], "cartesian_positions_angstrom": [[2.325, 4.256, -15.543], [0.024, 2.672, -15.546], [-1.312, 4.842, -15.523], [1.035, 6.287, -15.51], [-2.574, 6.943, -15.496], [-4.782, 5.588, -15.479], [-3.42, 3.531, -15.447], [-4.384, 7.482, -14.283], [-1.652, 3.05, -14.151], [-2.124, 8.759, -14.129], [0.44, 4.531, -14.091], [-0.762, 6.631, -14.104], [-0.501, 0.841, -13.856], [-2.808, 5.26, -13.781], [-4.722, 5.703, -13.076], [-3.414, 3.268, -12.696], [0.165, 2.667, -12.676], [-2.989, 7.319, -12.599], [-0.005, 4.983, -11.27], [-3.121, 9.902, -11.281], [-3.098, 5.035, -11.146], [0.006, 3.12, -11.154], [-3.096, 8.017, -11.14], [-3.119, 3.154, -11.131], [1.547, 5.573, -10.397], [-1.515, 5.595, -10.336], [-4.697, 5.572, -10.319], [-1.557, 2.497, -10.338], [-4.671, 7.463, -10.278], [-1.534, 7.485, -10.261], [1.551, 4.986, -8.532], [-1.544, 4.97, -8.51], [-1.554, 3.072, -8.538], [-4.67, 4.974, -8.495], [1.551, 3.09, -8.51], [-1.552, 8.057, -8.49], [-3.104, 5.569, -7.636], [0.004, 5.57, -7.636], [-0.01, 0.6, -7.632], [-0.005, 2.498, -7.615], [0.007, 7.468, -7.61], [-3.109, 7.469, -7.606], [-3.105, 4.985, -5.82], [-3.104, 3.087, -5.831], [-0.003, 0.013, -5.82], [-3.107, 8.061, -5.828], [0.002, 4.986, -5.822], [-0.002, 3.088, -5.834], [-1.553, 7.475, -4.931], [-1.553, 5.576, -4.931], [1.553, 2.501, -4.931], [-4.659, 5.576, -4.931], [-1.553, 2.501, -4.931], [1.553, 5.576, -4.931], [-1.553, 4.988, -3.138], [-1.553, 3.089, -3.138], [-4.659, 4.988, -3.138], [-1.553, 8.062, -3.138], [1.553, 4.988, -3.138], [1.553, 3.089, -3.138], [-3.106, 2.501, -2.242], [0.0, 5.576, -2.242], [-3.106, 7.475, -2.242], [-3.106, 5.576, -2.242], [0.0, 2.501, -2.242], [0.0, 0.602, -2.242], [0.0, 4.988, -0.448], [0.0, 3.089, -0.448], [-3.106, 4.988, -0.448], [-3.106, 3.089, -0.448], [0.0, 0.014, -0.448], [-3.106, 8.062, -0.448], [-1.553, 2.501, 0.448], [1.553, 5.576, 0.448], [-1.553, 7.475, 0.448], [-1.553, 5.576, 0.448], [1.553, 2.501, 0.448], [-4.659, 5.576, 0.448], [1.553, 4.988, 2.242], [1.553, 3.089, 2.242], [-1.553, 4.988, 2.242], [-1.553, 3.089, 2.242], [-4.659, 4.988, 2.242], [-1.553, 8.062, 2.242], [0.0, 2.501, 3.138], [0.0, 0.602, 3.138], [-3.106, 2.501, 3.138], [0.0, 5.576, 3.138], [-3.106, 7.475, 3.138], [-3.106, 5.576, 3.138], [0.0, 0.014, 4.931], [-3.106, 8.062, 4.931], [0.0, 4.988, 4.931], [0.0, 3.089, 4.931], [-3.106, 4.988, 4.931], [-3.106, 3.089, 4.931], [1.554, 2.499, 5.821], [-4.657, 5.575, 5.831], [-1.556, 2.501, 5.821], [1.552, 5.576, 5.828], [-1.551, 7.474, 5.822], [-1.555, 5.576, 5.833], [1.551, 4.984, 7.605], [-4.65, 4.983, 7.609], [-1.557, 4.987, 7.615], [-1.547, 8.059, 7.635], [-1.561, 3.09, 7.632], [1.558, 3.085, 7.636], [0.002, 0.599, 8.49], [-0.001, 5.579, 8.51], [-0.008, 2.49, 8.494], [-3.094, 7.459, 8.51], [-3.105, 5.561, 8.539], [-0.0, 7.476, 8.531], [-3.084, 9.975, 10.261], [-0.01, 4.979, 10.277], [-3.109, 4.987, 10.339], [-0.034, 3.089, 10.319], [-3.064, 8.085, 10.337], [-3.111, 3.089, 10.396], [-4.67, 5.646, 11.132], [1.565, 5.536, 11.136], [-1.545, 5.61, 11.154], [-4.647, 7.528, 11.147], [-1.565, 2.447, 11.277], [-1.555, 7.473, 11.274], [1.671, 4.846, 12.598], [-1.383, 5.16, 12.677], [-4.971, 5.76, 12.698], [-0.067, 3.222, 13.071], [-4.375, 7.753, 13.798], [-2.053, 3.335, 13.863], [-2.316, 9.118, 14.1], [-1.11, 7.019, 14.101], [-0.565, 1.305, 14.133], [-3.207, 5.544, 14.149], [0.28, 4.996, 14.283], [-4.976, 6.011, 15.453], [-0.13, 3.1, 15.481], [2.092, 4.473, 15.502], [-3.622, 3.809, 15.513], [-2.867, 7.335, 15.517], [-1.532, 5.145, 15.537], [0.784, 6.748, 15.545], [-1.042, 6.999, 16.885], [-2.34, 9.143, 16.879], [-0.554, 1.326, 16.913], [-1.903, 3.454, 17.004], [-3.253, 5.585, 16.963], [1.639, 2.743, 16.968], [0.311, 4.881, 16.892], [-1.436, 5.265, 18.353], [-2.767, 7.391, 18.352], [2.095, 4.515, 18.342], [0.724, 6.621, 18.33], [-3.725, 3.777, 18.33], [-5.025, 5.925, 18.353], [-0.113, 3.122, 18.345], [-1.007, 7.014, 19.816], [-2.331, 9.14, 19.803], [-0.573, 1.325, 19.697], [-1.929, 3.449, 19.721], [-3.246, 5.586, 19.708], [1.646, 2.751, 19.782], [0.3, 4.877, 19.781]]}, "structure_relaxed_in_r2scan": {"lattice_angstrom": [[3.106, 4.974, 0.0], [-6.212, 4.974, 0.0], [-0.231, 0.364, 36.655]], "species": ["Be", "Be", "Be", "Be", "Be", "Be", "Be", "Cu", "Cu", "Cu", "Cu", "Cu", "Cu", "Cu", "Be", "Be", "Be", "Be", "Al", "Al", "Al", "N", "N", "N", "N", "N", "N", "Al", "Al", "Al", "Al", "Al", "N", "Al", "N", "N", "N", "N", "N", "Al", "Al", "Al", "Al", "N", "Al", "N", "Al", "N", "Al", "N", "Al", "N", "Al", "N", "Al", "N", "Al", "N", "Al", "N", "Al", "N", "Al", "N", "Al", "N", "Al", "N", "Al", "N", "Al", "N", "Al", "N", "Al", "N", "Al", "N", "Al", "N", "Al", "N", "Al", "N", "Al", "N", "Al", "N", "Al", "N", "Al", "N", "Al", "N", "Al", "N", "Al", "N", "Al", "N", "Al", "N", "Al", "Al", "Al", "N", "N", "N", "N", "N", "Al", "Al", "N", "Al", "Al", "Al", "Al", "N", "N", "N", "N", "N", "N", "Al", "Al", "Al", "Be", "Be", "Be", "Be", "Cu", "Cu", "Cu", "Cu", "Cu", "Cu", "Cu", "Be", "Be", "Be", "Be", "Be", "Be", "Be", "Cu", "Cu", "Cu", "Cu", "Cu", "Cu", "Cu", "Be", "Be", "Be", "Be", "Be", "Be", "Be", "Cu", "Cu", "Cu", "Cu", "Cu", "Cu", "Cu"], "cartesian_positions_angstrom": [[2.358, 4.292, -15.54], [0.027, 2.588, -15.534], [-1.37, 4.844, -15.531], [1.098, 6.258, -15.501], [-2.586, 6.892, -15.492], [-4.776, 5.579, -15.483], [-3.402, 3.579, -15.459], [-4.369, 7.513, -14.316], [-1.65, 3.038, -14.174], [-2.111, 8.73, -14.152], [0.402, 4.508, -14.108], [-0.736, 6.626, -14.132], [-0.564, 0.758, -13.745], [-2.821, 5.262, -13.757], [-4.746, 5.717, -13.121], [-3.398, 3.257, -12.708], [0.148, 2.61, -12.684], [-3.014, 7.348, -12.608], [0.004, 4.983, -11.274], [-3.106, 9.931, -11.274], [-3.112, 5.057, -11.163], [0.01, 3.122, -11.166], [-3.098, 8.032, -11.136], [-3.123, 3.169, -11.135], [1.546, 5.583, -10.374], [-1.514, 5.603, -10.336], [-4.691, 5.587, -10.282], [-1.561, 2.509, -10.349], [-4.667, 7.475, -10.282], [-1.537, 7.495, -10.272], [1.552, 4.996, -8.542], [-1.542, 4.981, -8.528], [-1.553, 3.083, -8.534], [-4.668, 4.982, -8.499], [1.552, 3.101, -8.502], [-1.552, 8.064, -8.485], [-3.1, 5.574, -7.631], [0.004, 5.576, -7.632], [-0.01, 0.607, -7.624], [-0.004, 2.506, -7.622], [0.007, 7.476, -7.617], [-3.109, 7.475, -7.611], [-3.104, 4.987, -5.828], [-3.103, 3.089, -5.826], [-0.004, 0.015, -5.828], [-3.107, 8.063, -5.823], [0.001, 4.988, -5.831], [-0.002, 3.09, -5.829], [-1.553, 7.475, -4.931], [-1.553, 5.576, -4.931], [1.553, 2.501, -4.931], [-4.659, 5.576, -4.931], [-1.553, 2.501, -4.931], [1.553, 5.576, -4.931], [-1.553, 4.988, -3.138], [-1.553, 3.089, -3.138], [-4.659, 4.988, -3.138], [-1.553, 8.062, -3.138], [1.553, 4.988, -3.138], [1.553, 3.089, -3.138], [-3.106, 2.501, -2.242], [0.0, 5.576, -2.242], [-3.106, 7.475, -2.242], [-3.106, 5.576, -2.242], [0.0, 2.501, -2.242], [0.0, 0.602, -2.242], [0.0, 4.988, -0.448], [0.0, 3.089, -0.448], [-3.106, 4.988, -0.448], [-3.106, 3.089, -0.448], [0.0, 0.014, -0.448], [-3.106, 8.062, -0.448], [-1.553, 2.501, 0.448], [1.553, 5.576, 0.448], [-1.553, 7.475, 0.448], [-1.553, 5.576, 0.448], [1.553, 2.501, 0.448], [-4.659, 5.576, 0.448], [1.553, 4.988, 2.242], [1.553, 3.089, 2.242], [-1.553, 4.988, 2.242], [-1.553, 3.089, 2.242], [-4.659, 4.988, 2.242], [-1.553, 8.062, 2.242], [0.0, 2.501, 3.138], [0.0, 0.602, 3.138], [-3.106, 2.501, 3.138], [0.0, 5.576, 3.138], [-3.106, 7.475, 3.138], [-3.106, 5.576, 3.138], [0.0, 0.014, 4.931], [-3.106, 8.062, 4.931], [0.0, 4.988, 4.931], [0.0, 3.089, 4.931], [-3.106, 4.988, 4.931], [-3.106, 3.089, 4.931], [1.555, 2.501, 5.828], [-4.656, 5.576, 5.826], [-1.557, 2.503, 5.829], [1.552, 5.577, 5.823], [-1.551, 7.475, 5.831], [-1.554, 5.576, 5.829], [1.551, 4.99, 7.612], [-4.652, 4.989, 7.616], [-1.556, 4.994, 7.623], [-1.548, 8.063, 7.632], [-1.563, 3.094, 7.627], [1.559, 3.088, 7.631], [0.002, 0.605, 8.486], [0.001, 5.588, 8.503], [-0.008, 2.497, 8.501], [-3.095, 7.468, 8.527], [-3.106, 5.569, 8.534], [-0.002, 7.483, 8.544], [-3.086, 9.982, 10.272], [-0.004, 4.992, 10.284], [-3.115, 4.995, 10.348], [-0.029, 3.104, 10.285], [-3.067, 8.09, 10.33], [-3.117, 3.096, 10.379], [-4.674, 5.654, 11.14], [1.567, 5.556, 11.136], [-1.544, 5.605, 11.163], [-4.66, 7.544, 11.164], [-1.553, 2.479, 11.274], [-1.557, 7.466, 11.277], [1.649, 4.87, 12.603], [-1.405, 5.104, 12.682], [-4.937, 5.75, 12.716], [-0.072, 3.242, 13.132], [-4.348, 7.763, 13.733], [-2.104, 3.251, 13.768], [-2.298, 9.13, 14.155], [-1.168, 6.999, 14.108], [-0.55, 1.279, 14.182], [-3.207, 5.523, 14.186], [0.299, 5.046, 14.298], [-4.956, 6.071, 15.475], [-0.113, 3.099, 15.494], [2.06, 4.402, 15.508], [-3.57, 3.777, 15.523], [-2.931, 7.347, 15.518], [-1.528, 5.053, 15.526], [0.8, 6.785, 15.564], [-1.064, 6.971, 16.792], [-2.334, 9.13, 16.827], [-0.561, 1.302, 16.915], [-1.899, 3.45, 17.063], [-3.237, 5.574, 16.953], [1.642, 2.724, 17.052], [0.309, 4.884, 16.869], [-1.4, 5.281, 18.355], [-2.718, 7.385, 18.345], [2.088, 4.513, 18.334], [0.669, 6.61, 18.312], [-3.748, 3.716, 18.314], [-5.037, 5.878, 18.337], [-0.116, 3.144, 18.332], [-0.994, 7.012, 19.883], [-2.335, 9.115, 19.79], [-0.585, 1.322, 19.618], [-1.931, 3.437, 19.712], [-3.25, 5.57, 19.612], [1.643, 2.742, 19.742], [0.29, 4.862, 19.831]]}}, {"contact_face": "(210)", "contact_strains_percent": [3.9, -7.0], "area_angstrom2": 30.9, "formula": "Al36Be18Cu16N36", "electron_barrier_eV": 2.84, "hole_barrier_eV": 2.77, "interface_energy_J_per_m2": 2.17, "k_mesh": [6, 4, 1], "largest_force_eV_per_angstrom": 0.092, "relaxation_settled": true, "thickest_mixed_layer_angstrom": 0.0, "contact_atoms": 34, "contact_atoms_over_3.6_angstrom_from_the_semiconductors": 20, "structure_from_the_learned_potential": {"lattice_angstrom": [[0.0, 4.974, 0.0], [-6.212, 0.0, 0.0], [0.966, 0.132, 35.394]], "species": ["Cu", "Cu", "Be", "Be", "Cu", "Be", "Cu", "Cu", "Be", "Be", "Al", "N", "Al", "N", "N", "N", "Al", "Al", "Al", "N", "Al", "N", "N", "N", "Al", "Al", "Al", "N", "Al", "N", "Al", "N", "Al", "N", "Al", "N", "Al", "N", "Al", "N", "Al", "N", "Al", "N", "Al", "N", "Al", "N", "Al", "N", "Al", "N", "Al", "N", "Al", "N", "Al", "N", "Al", "N", "Al", "N", "Al", "N", "Al", "N", "Al", "Al", "N", "N", "N", "Al", "N", "Al", "Al", "Al", "N", "N", "N", "Al", "N", "Al", "Be", "Be", "Cu", "Cu", "Be", "Cu", "Be", "Be", "Cu", "Cu", "Be", "Be", "Cu", "Cu", "Be", "Be", "Cu", "Cu", "Be", "Be", "Cu", "Cu", "Be", "Be"], "cartesian_positions_angstrom": [[-4.166, 0.808, -15.457], [-3.948, 3.26, -14.924], [-5.935, 2.14, -14.804], [-5.895, 4.475, -14.702], [-1.532, 3.374, -14.153], [-3.048, 4.97, -13.738], [-1.11, 0.911, -13.577], [-4.888, 0.932, -13.186], [-3.069, 2.428, -12.76], [-6.162, 2.78, -12.701], [-3.123, 4.977, -11.262], [-3.108, 3.076, -11.236], [-0.013, 5.008, -11.188], [-6.198, 3.145, -11.145], [-1.573, 0.609, -10.34], [-4.659, 0.612, -10.312], [-1.559, 2.507, -10.322], [-4.645, 2.507, -10.304], [-1.561, 4.983, -8.513], [-1.558, 3.086, -8.535], [-4.658, 4.979, -8.497], [-4.654, 3.085, -8.52], [-0.006, 0.602, -7.632], [-3.107, 0.602, -7.624], [-6.215, 2.501, -7.623], [-3.103, 2.5, -7.615], [-0.001, 0.015, -5.825], [-0.0, 3.089, -5.838], [-3.105, 0.014, -5.821], [-3.105, 3.09, -5.833], [-1.553, 2.501, -4.931], [-1.553, 0.602, -4.931], [-4.659, 2.501, -4.931], [-4.659, 0.602, -4.931], [-4.659, 0.014, -3.138], [-4.659, 3.089, -3.138], [-1.553, 0.014, -3.138], [-1.553, 3.089, -3.138], [0.0, 2.501, -2.242], [0.0, 0.602, -2.242], [-3.106, 2.501, -2.242], [-3.106, 0.602, -2.242], [-3.106, 0.014, -0.448], [-3.106, 3.089, -0.448], [0.0, 0.014, -0.448], [0.0, 3.089, -0.448], [-4.659, 2.501, 0.448], [-4.659, 0.602, 0.448], [-1.553, 2.501, 0.448], [-1.553, 0.602, 0.448], [-1.553, 0.014, 2.242], [-1.553, 3.089, 2.242], [-4.659, 0.014, 2.242], [-4.659, 3.089, 2.242], [-3.106, 2.501, 3.138], [-3.106, 0.602, 3.138], [0.0, 2.501, 3.138], [0.0, 0.602, 3.138], [0.0, 0.014, 4.931], [0.0, 3.089, 4.931], [-3.106, 0.014, 4.931], [-3.106, 3.089, 4.931], [-1.553, 2.501, 5.821], [-1.554, 0.604, 5.833], [-4.657, 2.502, 5.824], [-4.659, 0.603, 5.838], [-1.555, 4.987, 7.614], [-4.658, 4.989, 7.624], [-1.552, 3.089, 7.624], [-4.654, 3.089, 7.63], [-0.008, 0.601, 8.522], [-6.21, 2.495, 8.499], [-3.101, 0.602, 8.531], [-3.099, 2.498, 8.511], [-0.02, 4.997, 10.307], [-3.099, 4.994, 10.315], [-6.209, 3.1, 10.316], [-3.087, 3.097, 10.335], [-4.672, 0.663, 11.136], [-4.64, 2.528, 11.205], [-1.558, 0.591, 11.249], [-1.537, 2.495, 11.252], [-4.697, 0.225, 12.655], [-1.66, 4.944, 12.794], [-6.044, 3.415, 13.169], [-3.631, 3.467, 13.707], [-1.695, 2.509, 13.704], [-3.255, 0.966, 14.151], [-5.116, 2.078, 14.745], [-5.106, 4.738, 14.791], [-0.868, 0.908, 15.038], [-0.663, 3.427, 15.424], [-2.617, 4.562, 15.779], [-2.596, 2.264, 15.8], [-4.455, 3.415, 16.546], [-4.315, 0.934, 16.583], [-0.073, 4.767, 17.02], [-0.074, 2.072, 17.014], [-1.911, 3.414, 17.689], [-1.952, 0.936, 17.696], [-3.782, 4.542, 18.393], [-3.793, 2.294, 18.389], [-5.766, 3.428, 18.818], [-5.612, 0.929, 18.862], [-1.293, 4.732, 19.558], [-1.237, 2.072, 19.666]]}, "structure_relaxed_in_r2scan": {"lattice_angstrom": [[0.0, 4.974, 0.0], [-6.212, 0.0, 0.0], [1.152, 0.073, 35.21]], "species": ["Cu", "Cu", "Be", "Be", "Cu", "Be", "Cu", "Cu", "Be", "Be", "Al", "N", "Al", "N", "N", "N", "Al", "Al", "Al", "N", "Al", "N", "N", "N", "Al", "Al", "Al", "N", "Al", "N", "Al", "N", "Al", "N", "Al", "N", "Al", "N", "Al", "N", "Al", "N", "Al", "N", "Al", "N", "Al", "N", "Al", "N", "Al", "N", "Al", "N", "Al", "N", "Al", "N", "Al", "N", "Al", "N", "Al", "N", "Al", "N", "Al", "Al", "N", "N", "N", "Al", "N", "Al", "Al", "Al", "N", "N", "N", "Al", "N", "Al", "Be", "Be", "Cu", "Cu", "Be", "Cu", "Be", "Be", "Cu", "Cu", "Be", "Be", "Cu", "Cu", "Be", "Be", "Cu", "Cu", "Be", "Be", "Cu", "Cu", "Be", "Be"], "cartesian_positions_angstrom": [[-4.205, 0.864, -15.454], [-3.927, 3.334, -14.934], [-5.894, 2.232, -14.738], [-5.864, 4.48, -14.624], [-1.536, 3.435, -14.067], [-3.015, 5.118, -13.754], [-1.064, 0.945, -13.561], [-4.888, 0.944, -13.152], [-3.054, 2.395, -12.765], [-6.162, 2.8, -12.674], [-3.118, 4.973, -11.281], [-3.109, 3.072, -11.238], [-0.008, 5.008, -11.205], [-6.194, 3.143, -11.121], [-1.572, 0.611, -10.333], [-4.652, 0.608, -10.302], [-1.561, 2.506, -10.332], [-4.638, 2.501, -10.311], [-1.558, 4.983, -8.531], [-1.558, 3.086, -8.526], [-4.657, 4.979, -8.514], [-4.65, 3.086, -8.511], [-0.004, 0.6, -7.628], [-3.104, 0.6, -7.621], [-6.212, 2.5, -7.631], [-3.102, 2.498, -7.62], [-0.001, 0.014, -5.833], [-0.001, 3.088, -5.831], [-3.105, 0.012, -5.83], [-3.105, 3.088, -5.825], [-1.553, 2.501, -4.931], [-1.553, 0.602, -4.931], [-4.659, 2.501, -4.931], [-4.659, 0.602, -4.931], [-4.659, 0.014, -3.138], [-4.659, 3.089, -3.138], [-1.553, 0.014, -3.138], [-1.553, 3.089, -3.138], [0.0, 2.501, -2.242], [0.0, 0.602, -2.242], [-3.106, 2.501, -2.242], [-3.106, 0.602, -2.242], [-3.106, 0.014, -0.448], [-3.106, 3.089, -0.448], [0.0, 0.014, -0.448], [0.0, 3.089, -0.448], [-4.659, 2.501, 0.448], [-4.659, 0.602, 0.448], [-1.553, 2.501, 0.448], [-1.553, 0.602, 0.448], [-1.553, 0.014, 2.242], [-1.553, 3.089, 2.242], [-4.659, 0.014, 2.242], [-4.659, 3.089, 2.242], [-3.106, 2.501, 3.138], [-3.106, 0.602, 3.138], [0.0, 2.501, 3.138], [0.0, 0.602, 3.138], [0.0, 0.014, 4.931], [0.0, 3.089, 4.931], [-3.106, 0.014, 4.931], [-3.106, 3.089, 4.931], [-1.556, 2.501, 5.832], [-1.556, 0.602, 5.826], [-4.659, 2.502, 5.835], [-4.66, 0.602, 5.834], [-1.57, 4.99, 7.622], [-4.673, 4.992, 7.635], [-1.569, 3.091, 7.624], [-4.669, 3.09, 7.631], [-0.025, 0.605, 8.516], [-6.229, 2.499, 8.519], [-3.115, 0.606, 8.53], [-3.117, 2.504, 8.536], [-0.051, 4.998, 10.318], [-3.124, 5.003, 10.336], [-6.243, 3.105, 10.309], [-3.114, 3.107, 10.34], [-4.705, 0.667, 11.122], [-4.676, 2.533, 11.221], [-1.581, 0.598, 11.25], [-1.568, 2.499, 11.283], [-4.755, 0.291, 12.662], [-1.672, 4.922, 12.791], [-6.069, 3.434, 13.155], [-3.693, 3.472, 13.625], [-1.739, 2.646, 13.754], [-3.239, 0.985, 14.081], [-5.129, 2.043, 14.665], [-5.123, 4.776, 14.742], [-0.869, 0.918, 15.01], [-0.594, 3.419, 15.463], [-2.577, 4.503, 15.6], [-2.562, 2.274, 15.755], [-4.429, 3.407, 16.399], [-4.206, 0.916, 16.496], [0.052, 4.783, 17.007], [0.058, 2.034, 16.988], [-1.803, 3.396, 17.673], [-1.864, 0.914, 17.553], [-3.715, 4.519, 18.255], [-3.719, 2.297, 18.23], [-5.67, 3.408, 18.732], [-5.44, 0.92, 18.844], [-1.11, 4.755, 19.452], [-1.07, 2.019, 19.666]]}}, {"contact_face": "(210)", "contact_strains_percent": [1.7, -5.0], "area_angstrom2": 61.8, "formula": "Al72Be41Cu39N72", "electron_barrier_eV": 2.58, "hole_barrier_eV": 3.03, "interface_energy_J_per_m2": 2.24, "k_mesh": [4, 4, 1], "largest_force_eV_per_angstrom": 0.073, "relaxation_settled": true, "thickest_mixed_layer_angstrom": 0.0, "contact_atoms": 80, "contact_atoms_over_3.6_angstrom_from_the_semiconductors": 53, "structure_from_the_learned_potential": {"lattice_angstrom": [[3.106, 4.974, 0.0], [-9.318, 4.974, 0.0], [3.216, -2.399, 37.367]], "species": ["Cu", "Cu", "Cu", "Cu", "Be", "Be", "Be", "Be", "Cu", "Cu", "Cu", "Be", "Cu", "Be", "Be", "Cu", "Cu", "Cu", "Cu", "Be", "Be", "Be", "Be", "Al", "Al", "N", "Al", "N", "Al", "N", "N", "N", "Al", "N", "Al", "N", "N", "Al", "Al", "Al", "N", "Al", "N", "Al", "Al", "N", "N", "N", "N", "N", "N", "Al", "Al", "Al", "Al", "Al", "N", "Al", "N", "Al", "N", "Al", "N", "Al", "N", "Al", "N", "Al", "N", "Al", "N", "Al", "N", "Al", "N", "Al", "N", "Al", "N", "Al", "N", "Al", "N", "Al", "N", "Al", "N", "Al", "N", "Al", "N", "Al", "N", "Al", "N", "Al", "N", "Al", "N", "Al", "N", "Al", "N", "Al", "N", "Al", "N", "Al", "N", "Al", "N", "Al", "N", "Al", "N", "Al", "N", "Al", "N", "Al", "N", "Al", "N", "Al", "N", "Al", "N", "Al", "N", "Al", "N", "Al", "N", "Al", "N", "Al", "Al", "Al", "Al", "N", "N", "N", "N", "N", "Al", "Al", "N", "Al", "Al", "N", "N", "Al", "N", "Al", "N", "Al", "N", "Al", "N", "N", "Al", "N", "N", "Al", "Al", "Al", "N", "Be", "Be", "Be", "Be", "Cu", "Cu", "Cu", "Be", "Be", "Cu", "Cu", "Cu", "Cu", "Be", "Be", "Be", "Be", "Cu", "Cu", "Cu", "Cu", "Be", "Be", "Be", "Be", "Cu", "Cu", "Cu", "Cu", "Be", "Be", "Be", "Be", "Cu", "Cu", "Cu", "Cu", "Be", "Be", "Be", "Be", "Cu", "Cu", "Cu", "Cu", "Be", "Be", "Be", "Be", "Cu", "Cu", "Cu", "Cu", "Be", "Be", "Be", "Be"], "cartesian_positions_angstrom": [[-7.223, 6.664, -15.987], [-2.755, 4.162, -15.913], [-5.002, 5.44, -15.864], [-0.165, 2.924, -15.779], [-0.752, 5.057, -15.356], [-2.895, 6.311, -15.255], [-5.256, 7.592, -15.086], [2.032, 3.845, -15.01], [-6.209, 3.507, -14.61], [-3.902, 2.214, -14.53], [-8.401, 4.683, -14.196], [-1.738, 3.286, -14.208], [-1.179, 1.162, -14.014], [-6.296, 5.72, -13.979], [-4.053, 4.354, -13.97], [1.135, 2.058, -13.83], [0.31, 4.449, -13.639], [-4.267, 6.444, -13.412], [-2.0, 5.363, -13.383], [-6.226, 7.751, -12.868], [-2.464, 7.637, -12.69], [-2.972, 2.675, -12.594], [-0.486, 2.744, -12.524], [-6.181, 5.014, -11.337], [-0.016, 0.062, -11.319], [-6.207, 8.128, -11.274], [-3.12, 4.959, -11.198], [-3.028, 8.093, -11.232], [-0.05, 4.964, -11.153], [-3.111, 3.068, -11.049], [-0.054, 3.092, -11.043], [-7.749, 5.585, -10.433], [-4.639, 7.514, -10.39], [-4.669, 5.608, -10.366], [-7.739, 7.483, -10.355], [1.545, 5.557, -10.342], [-1.583, 5.572, -10.277], [-1.565, 7.458, -10.225], [-1.58, 2.463, -10.182], [-7.758, 4.992, -8.567], [-4.653, 8.068, -8.583], [-4.667, 5.0, -8.524], [1.565, 3.065, -8.548], [1.558, 4.955, -8.508], [-1.567, 4.967, -8.464], [-4.666, 3.101, -8.482], [-1.561, 3.077, -8.444], [0.01, 0.588, -7.652], [-6.219, 5.579, -7.651], [0.003, 5.564, -7.624], [-3.122, 5.586, -7.623], [-6.199, 7.477, -7.641], [-3.124, 7.486, -7.615], [0.019, 2.486, -7.608], [-3.119, 2.492, -7.577], [-3.111, 4.991, -5.818], [-3.11, 3.093, -5.815], [0.003, 4.98, -5.815], [0.006, 3.083, -5.832], [-6.214, 4.994, -5.833], [-3.112, 8.069, -5.835], [0.005, 0.011, -5.83], [-6.208, 8.059, -5.85], [-4.659, 2.501, -4.931], [-1.553, 5.576, -4.931], [-1.553, 2.501, -4.931], [1.553, 5.576, -4.931], [-4.659, 7.475, -4.931], [-4.659, 5.576, -4.931], [1.553, 2.501, -4.931], [-7.765, 5.576, -4.931], [-1.553, 4.988, -3.138], [-1.553, 3.089, -3.138], [1.553, 4.988, -3.138], [1.553, 3.089, -3.138], [-4.659, 4.988, -3.138], [-4.659, 3.089, -3.138], [-7.765, 4.988, -3.138], [-4.659, 8.062, -3.138], [-3.106, 2.501, -2.242], [0.0, 5.576, -2.242], [0.0, 2.501, -2.242], [0.0, 0.602, -2.242], [-3.106, 7.475, -2.242], [-3.106, 5.576, -2.242], [-6.212, 7.475, -2.242], [-6.212, 5.576, -2.242], [0.0, 4.988, -0.448], [0.0, 3.089, -0.448], [0.0, 0.014, -0.448], [-6.212, 8.062, -0.448], [-3.106, 4.988, -0.448], [-3.106, 3.089, -0.448], [-6.212, 4.988, -0.448], [-3.106, 8.062, -0.448], [-1.553, 2.501, 0.448], [1.553, 5.576, 0.448], [1.553, 2.501, 0.448], [-7.765, 5.576, 0.448], [-4.659, 2.501, 0.448], [-1.553, 5.576, 0.448], [-4.659, 7.475, 0.448], [-4.659, 5.576, 0.448], [1.553, 4.988, 2.242], [1.553, 3.089, 2.242], [-7.765, 4.988, 2.242], [-4.659, 8.062, 2.242], [-1.553, 4.988, 2.242], [-1.553, 3.089, 2.242], [-4.659, 4.988, 2.242], [-4.659, 3.089, 2.242], [0.0, 2.501, 3.138], [0.0, 0.602, 3.138], [-6.212, 7.475, 3.138], [-6.212, 5.576, 3.138], [-3.106, 2.501, 3.138], [0.0, 5.576, 3.138], [-3.106, 7.475, 3.138], [-3.106, 5.576, 3.138], [0.0, 0.014, 4.931], [-6.212, 8.062, 4.931], [-6.212, 4.988, 4.931], [-3.106, 8.062, 4.931], [0.0, 4.988, 4.931], [0.0, 3.089, 4.931], [-3.106, 4.988, 4.931], [-3.106, 3.089, 4.931], [1.554, 2.503, 5.83], [-7.765, 5.578, 5.846], [-4.664, 7.477, 5.822], [-4.666, 5.579, 5.836], [-1.547, 2.496, 5.816], [1.56, 5.571, 5.841], [-4.66, 2.502, 5.815], [-1.553, 5.579, 5.824], [-1.55, 4.982, 7.596], [-4.677, 4.994, 7.619], [1.572, 4.98, 7.626], [-7.763, 4.992, 7.632], [-1.536, 3.081, 7.619], [-4.663, 3.095, 7.619], [-4.674, 8.068, 7.627], [1.558, 3.084, 7.646], [-3.113, 5.585, 8.483], [-3.096, 2.485, 8.465], [-3.118, 7.477, 8.477], [0.008, 5.563, 8.497], [0.006, 2.484, 8.523], [-6.213, 7.478, 8.535], [-6.227, 5.583, 8.572], [0.02, 0.588, 8.578], [-3.099, 4.989, 10.246], [-3.072, 3.108, 10.255], [-0.008, 4.963, 10.264], [-3.14, 8.096, 10.294], [-6.235, 5.015, 10.371], [-0.006, 3.069, 10.358], [-6.164, 9.958, 10.376], [-6.199, 8.058, 10.382], [-1.555, 5.645, 11.039], [-4.644, 2.556, 11.084], [-4.636, 5.569, 11.177], [1.543, 5.526, 11.16], [-1.579, 2.463, 11.206], [-4.642, 7.427, 11.219], [1.553, 2.576, 11.31], [-7.758, 5.601, 11.42], [-1.592, 5.632, 12.62], [1.536, 4.988, 12.684], [-4.506, 5.086, 12.729], [-7.956, 5.985, 13.106], [-7.012, 4.01, 13.082], [-2.682, 1.782, 13.402], [-4.825, 3.001, 13.446], [-2.629, 3.875, 13.715], [-0.57, 2.492, 13.712], [1.616, 3.149, 13.912], [-5.321, 7.095, 13.995], [-0.541, 4.686, 14.325], [-3.014, 5.959, 14.316], [-5.672, 9.21, 14.671], [1.572, 5.431, 14.85], [-3.386, 8.043, 14.963], [-0.905, 6.803, 15.132], [-6.576, 5.282, 15.214], [0.508, 1.408, 15.399], [-4.224, 4.084, 15.53], [-1.816, 2.745, 15.591], [-4.532, 6.245, 16.043], [-6.733, 7.41, 15.969], [0.376, 3.564, 16.033], [-2.047, 4.917, 16.098], [-4.698, 8.357, 16.72], [2.421, 4.54, 16.731], [0.124, 5.726, 16.727], [-2.405, 7.08, 16.719], [-5.726, 4.263, 17.264], [-7.92, 5.478, 17.33], [-0.88, 1.686, 17.34], [-3.349, 2.932, 17.303], [-5.888, 6.377, 17.883], [1.188, 2.62, 17.927], [-1.168, 3.83, 17.865], [-3.588, 5.11, 17.833], [-3.813, 7.253, 18.528], [-6.033, 8.474, 18.604], [0.934, 4.755, 18.549], [-1.44, 5.989, 18.458], [-7.059, 4.404, 19.232], [-0.03, 0.676, 19.189], [-2.432, 1.923, 19.124], [-4.781, 3.166, 19.133], [-4.966, 5.344, 19.664], [-7.228, 6.575, 19.795], [-0.307, 2.859, 19.689], [-2.62, 4.085, 19.609], [-5.124, 7.434, 20.466], [1.814, 3.775, 20.336], [-0.581, 4.997, 20.337], [-2.862, 6.218, 20.33], [-3.05, 8.282, 21.192], [-5.287, 9.529, 21.183], [1.518, 5.856, 20.96], [-0.836, 7.104, 21.02]]}, "structure_relaxed_in_r2scan": {"lattice_angstrom": [[3.106, 4.974, 0.0], [-9.318, 4.974, 0.0], [3.247, -2.349, 37.38]], "species": ["Cu", "Cu", "Cu", "Cu", "Be", "Be", "Be", "Be", "Cu", "Cu", "Cu", "Be", "Cu", "Be", "Be", "Cu", "Cu", "Cu", "Cu", "Be", "Be", "Be", "Be", "Al", "Al", "N", "Al", "N", "Al", "N", "N", "N", "Al", "N", "Al", "N", "N", "Al", "Al", "Al", "N", "Al", "N", "Al", "Al", "N", "N", "N", "N", "N", "N", "Al", "Al", "Al", "Al", "Al", "N", "Al", "N", "Al", "N", "Al", "N", "Al", "N", "Al", "N", "Al", "N", "Al", "N", "Al", "N", "Al", "N", "Al", "N", "Al", "N", "Al", "N", "Al", "N", "Al", "N", "Al", "N", "Al", "N", "Al", "N", "Al", "N", "Al", "N", "Al", "N", "Al", "N", "Al", "N", "Al", "N", "Al", "N", "Al", "N", "Al", "N", "Al", "N", "Al", "N", "Al", "N", "Al", "N", "Al", "N", "Al", "N", "Al", "N", "Al", "N", "Al", "N", "Al", "N", "Al", "N", "Al", "N", "Al", "N", "Al", "Al", "Al", "Al", "N", "N", "N", "N", "N", "Al", "Al", "N", "Al", "Al", "N", "N", "Al", "N", "Al", "N", "Al", "N", "Al", "N", "N", "Al", "N", "N", "Al", "Al", "Al", "N", "Be", "Be", "Be", "Be", "Cu", "Cu", "Cu", "Be", "Be", "Cu", "Cu", "Cu", "Cu", "Be", "Be", "Be", "Be", "Cu", "Cu", "Cu", "Cu", "Be", "Be", "Be", "Be", "Cu", "Cu", "Cu", "Cu", "Be", "Be", "Be", "Be", "Cu", "Cu", "Cu", "Cu", "Be", "Be", "Be", "Be", "Cu", "Cu", "Cu", "Cu", "Be", "Be", "Be", "Be", "Cu", "Cu", "Cu", "Cu", "Be", "Be", "Be", "Be"], "cartesian_positions_angstrom": [[-7.275, 6.565, -15.957], [-2.839, 4.056, -15.904], [-5.047, 5.363, -15.834], [-0.189, 2.856, -15.806], [-0.859, 4.965, -15.44], [-2.912, 6.2, -15.278], [-5.343, 7.479, -15.056], [1.947, 3.783, -15.02], [-6.325, 3.362, -14.612], [-3.907, 2.029, -14.432], [-8.448, 4.621, -14.312], [-1.752, 3.152, -14.255], [-1.158, 1.068, -14.038], [-6.384, 5.615, -13.946], [-4.208, 4.179, -14.046], [1.082, 2.012, -13.82], [0.23, 4.472, -13.7], [-4.351, 6.272, -13.416], [-2.145, 5.163, -13.417], [-6.191, 7.688, -12.851], [-2.62, 7.564, -12.673], [-2.96, 2.931, -12.588], [-0.502, 2.791, -12.538], [-6.149, 5.03, -11.338], [0.006, 0.074, -11.331], [-6.2, 8.142, -11.278], [-3.109, 5.009, -11.166], [-3.02, 8.108, -11.199], [-0.046, 4.972, -11.184], [-3.103, 3.115, -11.021], [-0.051, 3.1, -11.042], [-7.734, 5.595, -10.419], [-4.633, 7.53, -10.391], [-4.662, 5.631, -10.32], [-7.734, 7.495, -10.366], [1.551, 5.572, -10.357], [-1.555, 5.605, -10.264], [-1.55, 7.49, -10.226], [-1.577, 2.481, -10.193], [-7.75, 5.006, -8.58], [-4.65, 8.082, -8.566], [-4.663, 5.013, -8.519], [1.57, 3.079, -8.544], [1.564, 4.97, -8.536], [-1.554, 4.982, -8.479], [-4.66, 3.114, -8.462], [-1.555, 3.088, -8.438], [0.015, 0.599, -7.654], [-6.217, 5.591, -7.639], [0.015, 5.572, -7.623], [-3.111, 5.592, -7.616], [-6.196, 7.489, -7.644], [-3.12, 7.494, -7.618], [0.024, 2.497, -7.616], [-3.112, 2.501, -7.58], [-3.11, 4.992, -5.822], [-3.108, 3.094, -5.806], [0.004, 4.983, -5.823], [0.007, 3.085, -5.825], [-6.215, 4.996, -5.837], [-3.112, 8.07, -5.825], [0.005, 0.016, -5.841], [-6.209, 8.063, -5.841], [-4.659, 2.501, -4.931], [-1.553, 5.576, -4.931], [-1.553, 2.501, -4.931], [1.553, 5.576, -4.931], [-4.659, 7.475, -4.931], [-4.659, 5.576, -4.931], [1.553, 2.501, -4.931], [-7.765, 5.576, -4.931], [-1.553, 4.988, -3.138], [-1.553, 3.089, -3.138], [1.553, 4.988, -3.138], [1.553, 3.089, -3.138], [-4.659, 4.988, -3.138], [-4.659, 3.089, -3.138], [-7.765, 4.988, -3.138], [-4.659, 8.062, -3.138], [-3.106, 2.501, -2.242], [0.0, 5.576, -2.242], [0.0, 2.501, -2.242], [0.0, 0.602, -2.242], [-3.106, 7.475, -2.242], [-3.106, 5.576, -2.242], [-6.212, 7.475, -2.242], [-6.212, 5.576, -2.242], [0.0, 4.988, -0.448], [0.0, 3.089, -0.448], [0.0, 0.014, -0.448], [-6.212, 8.062, -0.448], [-3.106, 4.988, -0.448], [-3.106, 3.089, -0.448], [-6.212, 4.988, -0.448], [-3.106, 8.062, -0.448], [-1.553, 2.501, 0.448], [1.553, 5.576, 0.448], [1.553, 2.501, 0.448], [-7.765, 5.576, 0.448], [-4.659, 2.501, 0.448], [-1.553, 5.576, 0.448], [-4.659, 7.475, 0.448], [-4.659, 5.576, 0.448], [1.553, 4.988, 2.242], [1.553, 3.089, 2.242], [-7.765, 4.988, 2.242], [-4.659, 8.062, 2.242], [-1.553, 4.988, 2.242], [-1.553, 3.089, 2.242], [-4.659, 4.988, 2.242], [-4.659, 3.089, 2.242], [0.0, 2.501, 3.138], [0.0, 0.602, 3.138], [-6.212, 7.475, 3.138], [-6.212, 5.576, 3.138], [-3.106, 2.501, 3.138], [0.0, 5.576, 3.138], [-3.106, 7.475, 3.138], [-3.106, 5.576, 3.138], [0.0, 0.014, 4.931], [-6.212, 8.062, 4.931], [-6.212, 4.988, 4.931], [-3.106, 8.062, 4.931], [0.0, 4.988, 4.931], [0.0, 3.089, 4.931], [-3.106, 4.988, 4.931], [-3.106, 3.089, 4.931], [1.554, 2.502, 5.836], [-7.764, 5.576, 5.838], [-4.664, 7.476, 5.828], [-4.666, 5.577, 5.831], [-1.549, 2.495, 5.82], [1.559, 5.57, 5.832], [-4.662, 2.503, 5.822], [-1.554, 5.579, 5.816], [-1.558, 4.985, 7.6], [-4.679, 4.996, 7.629], [1.569, 4.981, 7.629], [-7.762, 4.991, 7.636], [-1.54, 3.082, 7.61], [-4.669, 3.095, 7.616], [-4.677, 8.067, 7.624], [1.555, 3.084, 7.643], [-3.117, 5.59, 8.481], [-3.1, 2.492, 8.476], [-3.123, 7.483, 8.499], [0.002, 5.568, 8.477], [-0.0, 2.485, 8.531], [-6.215, 7.478, 8.551], [-6.228, 5.583, 8.566], [0.018, 0.588, 8.558], [-3.1, 5.002, 10.265], [-3.073, 3.12, 10.243], [-0.023, 4.961, 10.255], [-3.148, 8.103, 10.291], [-6.24, 5.022, 10.39], [-0.025, 3.068, 10.339], [-6.17, 9.953, 10.373], [-6.202, 8.058, 10.372], [-1.554, 5.659, 11.037], [-4.642, 2.574, 11.096], [-4.638, 5.579, 11.189], [1.534, 5.504, 11.122], [-1.591, 2.444, 11.21], [-4.649, 7.444, 11.256], [1.537, 2.581, 11.302], [-7.771, 5.614, 11.397], [-1.521, 5.656, 12.619], [1.459, 5.046, 12.664], [-4.516, 5.105, 12.742], [-7.988, 5.964, 13.086], [-6.98, 3.988, 13.155], [-2.653, 1.873, 13.404], [-4.77, 3.022, 13.427], [-2.565, 3.952, 13.725], [-0.535, 2.564, 13.684], [1.652, 3.162, 13.876], [-5.256, 7.161, 14.068], [-0.48, 4.764, 14.322], [-2.986, 6.01, 14.294], [-5.67, 9.279, 14.708], [1.603, 5.501, 14.833], [-3.232, 8.083, 15.041], [-0.9, 6.85, 15.139], [-6.537, 5.325, 15.22], [0.52, 1.471, 15.418], [-4.173, 4.116, 15.51], [-1.818, 2.794, 15.573], [-4.48, 6.252, 16.078], [-6.721, 7.45, 15.986], [0.359, 3.612, 16.042], [-2.022, 4.951, 16.114], [-4.676, 8.363, 16.695], [2.419, 4.574, 16.732], [0.111, 5.741, 16.703], [-2.347, 7.069, 16.778], [-5.695, 4.253, 17.266], [-7.927, 5.472, 17.339], [-0.924, 1.704, 17.357], [-3.31, 2.928, 17.342], [-5.888, 6.359, 17.898], [1.17, 2.615, 17.903], [-1.182, 3.825, 17.871], [-3.565, 5.088, 17.854], [-3.792, 7.234, 18.536], [-6.036, 8.472, 18.556], [0.892, 4.767, 18.523], [-1.413, 5.968, 18.509], [-7.069, 4.396, 19.226], [-0.06, 0.665, 19.186], [-2.419, 1.905, 19.194], [-4.771, 3.153, 19.163], [-4.942, 5.323, 19.677], [-7.276, 6.561, 19.792], [-0.31, 2.847, 19.698], [-2.621, 4.071, 19.645], [-5.164, 7.427, 20.433], [1.799, 3.766, 20.272], [-0.574, 4.979, 20.392], [-2.866, 6.205, 20.38], [-3.094, 8.281, 21.151], [-5.286, 9.503, 21.192], [1.496, 5.803, 21.031], [-0.812, 7.076, 21.011]]}}], "notes_on_the_results": {"notes": ["the search could add or remove atoms at the chemical potentials given, as if from a reservoir, and the interface energy includes what that gained; had the two crystals been their only source, with pure elements left over, the same cells would give 2.16 J/m², or less if those elements reacted in turn"]}, "run_times": ["structure search with the learned potential PET-MAD, 4 runs (106 to 227 atoms): 620 to 1,099 s each on 16 vCPUs (AMD EPYC).", "r²SCAN relaxation in our DFT code, 3 runs (106 to 224 atoms): 170 to 511 s each on 16 vCPUs (Intel Xeon).", "r²SCAN single point in our DFT code (165 atoms): 1,031 s on 16 vCPUs (Intel Xeon).", "r²SCAN single point in our DFT code, 2 runs (106 to 224 atoms): 112 to 877 s each on 16 vCPUs (Intel Xeon)."]}